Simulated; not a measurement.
{"formula": "La2VIr3P4", "space_group": "P-4m2", "property": "relaxed structure and formation energy", "method": {"name": "r²SCAN", "program": "dft", "known_error": "On magnetic metals in our tests, it missed measured formation enthalpies by 0.08 eV per atom and volumes by 2% on average. Its competing phases and elements may have used any of our builds. Put on one zero, their energies agreed within 0.13 meV per atom in nine of ten, but about one magnetic run in fifty ended in another state."}, "notes": ["A learned potential took the relaxation's first steps, and DFT finished it. No distortion of lower symmetry was looked for, except any that an order of spins or orbitals brings, so the crystal may be unstable against one.", "The values with spin–orbit coupling rest on a further run, with no atom moved and the spins started along c. All the others leave it out.", "The hull is built from a list of measured and predicted phases of these elements, in the same method. Most of those were relaxed by a learned potential and then loosely by DFT, which in a few left the potential's cell as it was.", "In our tests the cohesive energies of 22 transition metals missed by 0.4 eV per atom on average, and a compound carries its elements' errors in proportion.", "The states at the Fermi level are averaged over about 0.1 eV.", "A label such as Ir1 counts that element's sites, in the structure's order.", "Our list of phases has no other structure of this formula, so none was compared.", "r²SCAN can give a metal moments that are too large, or that the real one lacks, and can choose the wrong order."], "structure": {"cell": {"a": 4.244, "c": 9.623}, "sites": [["La", "2g", 0, 0.5, 0.2617], ["V", "1a", 0, 0, 0], ["Ir", "1b", 0.5, 0.5, 0], ["Ir", "2g", 0, 0.5, 0.6084], ["P", "1c", 0.5, 0.5, 0.5], ["P", "1d", 0, 0, 0.5], ["P", "2g", 0, 0.5, 0.87]], "relaxed_in": "r²SCAN", "before_relaxation": {"source": "a calculated one from the Alexandria database", "space_group": "P-4m2", "cell": {"a": 4.253, "c": 9.64}, "sites": [["La", "2g", 0, 0.5, 0.2629], ["V", "1a", 0, 0, 0], ["Ir", "1b", 0.5, 0.5, 0], ["Ir", "2g", 0, 0.5, 0.61], ["P", "1c", 0.5, 0.5, 0.5], ["P", "1d", 0, 0, 0.5], ["P", "2g", 0, 0.5, 0.8697]]}}, "values": {"formation_energy_eV_per_atom": -1.16, "energy_above_hull_meV_per_atom": 24, "cohesive_energy_eV_per_atom": 5.91, "band_gap_eV": 0.0, "states_at_fermi_level_per_eV_per_atom": 0.37, "unenhanced_sommerfeld_coefficient_mJ_per_K2_per_mol_of_atoms": 0.86, "density_g_per_cm3": 9.86, "volume_Å3_per_atom": 17.33, "magnetic_order": "antiferromagnetic", "kind_of_order_is_decided_in_this_method": true, "net_moment_μB_per_formula_unit": 0.0, "formation_energy_with_spin_orbit_eV_per_atom": -1.153, "band_gap_with_spin_orbit_eV": 0.0, "states_at_fermi_level_with_spin_orbit_per_eV_per_atom": 0.37, "dimensions_of_bonding": 3, "is_polar": false, "nearest_neighbours_Å": {"Ir–P": 2.36, "V–P": 2.46, "La–P": 3.12}, "neighbours": {"La": "8 P (4 at 3.12 and 4 at 3.26 Å), 7 Ir (4 at 3.25, 2 at 3.29 and 1 at 3.34 Å) and 2 V at 3.29 Å [1 more P at 3.77 Å]", "V": "4 P at 2.46 Å, 4 Ir at 3.00 Å and 4 La at 3.29 Å [VP₄ tetrahedron, angles 105 to 119°]", "Ir1": "4 P at 2.46 Å, 4 V at 3.00 Å and 4 La at 3.29 Å [IrP₄ tetrahedron, angles 105 to 119°]", "Ir2": "5 P (4 at 2.36 and 1 at 2.52 Å) and 5 La (4 at 3.25 and 1 at 3.34 Å) [distorted IrP₅ square pyramid]", "P1 and P2": "4 Ir at 2.36 Å and 4 La at 3.12 Å", "P3": "2 V at 2.46 Å, 3 Ir (2 at 2.46 and 1 at 2.52 Å) and 4 La at 3.26 Å"}, "shortest_distances_of_other_pairs_Å": {"Ir–Ir": 3.66}, "lowest_mixture_of_other_formulas": [{"formula": "LaIr2P2", "space_group": "C2", "share_of_atoms": 0.5, "formation_energy_eV_per_atom": -1.153, "structure_is_from": "our own calculations"}, {"formula": "VIrP", "space_group": "Pnma", "share_of_atoms": 0.3, "formation_energy_eV_per_atom": -0.813, "structure_is_by_analogy": true}, {"formula": "LaP", "space_group": "Fm-3m", "share_of_atoms": 0.2, "formation_energy_eV_per_atom": -1.823, "structure_is_from": "the Materials Project"}], "energy_above_that_mixture_meV_per_atom": 24}, "notes_on_the_results": {"notes": ["Through its 8 P, La shares faces with 4 La and 5 Ir, edges with 4 La, 2 V and 2 Ir, and corners with 4 La, 4 V and 8 Ir. Through its 4 P, V shares edges with 4 La and 4 Ir, and corners with 8 La, 4 V (V–P–V 119°) and 4 Ir. Through its 4 P, Ir1 shares edges with 4 La and 4 V, and corners with 8 La and 8 Ir (Ir–P–Ir 119 to 121°). Through its 5 P, Ir2 shares faces with 5 La, edges with 4 Ir, and corners with 4 La, 2 V and 6 Ir (Ir–P–Ir 121 to 128°).", "The formation energy is relative to double hcp La, bcc V, fcc Ir and black P (measured enthalpies usually start from red P or else from white P, which lies higher)."]}, "run_times": {"relaxation_and_ground_state": ["The learned potential PET-OMat, first guess at the structure, which DFT may not use (10 atoms): 9 s on 4 vCPUs (AMD EPYC).", "r²SCAN single point, 4 runs (10 atoms): from 13 s (64 k-points, spin-polarised) to 32 s (324 k-points, spin-polarised, light settings) on 4 vCPUs (AMD EPYC), summing to 82 s.", "r²SCAN single point, 8 runs (spin-polarised): from 14 s (20 atoms, 128 k-points, light settings) to 28 s (40 atoms, 81 k-points, light settings) on 16 vCPUs (AMD EPYC), summing to 2.6 min.", "r²SCAN relaxation (10 atoms, 256 k-points, spin-polarised, 5 steps): 19 s on 16 vCPUs (AMD EPYC).", "r²SCAN single point with band energies (20 atoms, 256 k-points, bands at 100 k-points, spin-polarised): 40 s on 16 vCPUs (AMD EPYC).", "r²SCAN single point with density of states (20 atoms, 50 k-points, 400-point k-mesh for the density of states, spin-polarised): 32 s on 16 vCPUs (AMD EPYC).", "r²SCAN+SOC single point with density of states (20 atoms, 50 k-points, 400-point k-mesh for the density of states): 65 s on 16 vCPUs (AMD EPYC).", "Together these used 89 vCPU-minutes."]}}